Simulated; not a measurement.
{"formula": "Ru2HfSn", "space_group": "Fm-3m", "property": "relaxed structure and ground state", "method": {"name": "OFR2", "program": "VASP 6.6.1", "in_general": "The crystal is relaxed with density functional theory in VASP, a plane-wave PAW code, using OFR2, a meta-GGA functional that takes the density's Laplacian in place of the orbitals' kinetic energy, with spin. DFT starts from a learned potential's guess (PET-MAD or PET-OMat) where that lies near the starting structure, and from the starting structure too where the guess goes far. A few collinear magnetic orders are tried wherever a moment survives, and the relaxation keeps the starting symmetry unless such an order lowers it. All this is at 0 K, for perfectly ordered crystals, without zero-point energy, spin–orbit coupling, a Hubbard U or long-range dispersion forces. VASP gives the energies, forces and stresses, and our own optimiser moves the atoms and the cell, with the stress corrected for the finite cutoff. In our tests 14 of 17 magnets with up to four atoms gave a result, for 4 to 38 core-hours each, and most larger ones hadn't after three hours on 16 CPUs. Its stress missed its energy's slope by enough to move the volumes of elemental H, Mn and Fe by 4 to 5%, and its forces on Zr were noisy by up to 0.08 eV/Å. Two elements that it doesn't take here converged in it to energies that seem too low by over 0.1 eV per atom, and a compound could do the same.", "caveats": ["In our tests this functional took one or more elements, which it isn't run on, to energies that seem too low by over 0.1 eV per atom. A compound could do the same."]}, "structure": {"cell": {"a": 6.376}, "sites": [["Ru", "8c", 0.25, 0.25, 0.25], ["Hf", "4a", 0, 0, 0], ["Sn", "4b", 0.5, 0.5, 0.5]], "relaxed_in": "OFR2", "starting_structure": "a calculated one from the Materials Project", "before_relaxation": {"space_group": "Fm-3m", "cell": {"a": 6.402}, "sites": [["Ru", "8c", 0.25, 0.25, 0.25], ["Hf", "4a", 0, 0, 0], ["Sn", "4b", 0.5, 0.5, 0.5]]}}, "values": {"volume_Å3_per_atom": 16.2, "density_g_per_cm3": 12.79, "formation_energy_eV_per_atom": -0.622, "band_gap_eV": 0.0, "magnetic_order": "none"}, "notes_on_the_results": {"notes": ["Relaxed Ru₂HfSn: space group Fm-3m, 4 atoms in the primitive cell, 16.20 Å³ per atom, 12.79 g/cm³", "Neighbours: Ru has 4 Sn at 2.76 Å, 4 Hf at 2.76 Å and 6 Ru at 3.19 Å. Hf has 8 Ru at 2.76 Å and 6 Sn at 3.19 Å. Sn has 8 Ru at 2.76 Å and 6 Hf at 3.19 Å.", "Formation energy: −0.622 eV per atom, from hcp Ru (space group P6_3/mmc), hcp Hf (space group P6_3/mmc) and grey Sn (space group Fd-3m).", "Magnetism: no moments. No lower state came from starting with parallel spins.", "Band gap (OFR2): none, as the valence and conduction bands overlap, by at least 0.18 eV. The density of states at the Fermi level, averaged over about 0.1 eV, is 0.05 per eV per atom."]}, "run_times": {"this_calculation": ["The learned potential PET-MAD, first guess at the structure, which DFT may not use (4 atoms): 13 s on 4 vCPUs (AMD EPYC).", "VASP, OFR2 single point, 3 runs (4 atoms, light settings): from 44 s (4×4×4 k-mesh, spin-polarised) to 72 s (7×7×7 k-mesh, spin-polarised) on 4 vCPUs (AMD EPYC), summing to 2.8 min.", "The learned potential PET-OMat, finite-difference Hessian to precondition DFT's relaxation, 2 runs (4 atoms): 7 to 10 s each on 4 vCPUs.", "VASP, OFR2 relaxation (4 atoms, 7×7×7 k-mesh, 3 steps): 1.9 min on 4 vCPUs (AMD EPYC).", "VASP, OFR2 relaxation (4 atoms, 12×12×12 k-mesh, 3 steps): 3.3 min on 16 vCPUs (AMD EPYC).", "VASP, OFR2 single point with band energies (4 atoms, 9×9×9 k-mesh, bands at 259 k-points): 3.4 min on 4 vCPUs (AMD EPYC).", "Together these used 88 vCPU-minutes."]}}